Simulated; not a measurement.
{"formula": "Y3Sb5O12", "space_group": "I-43m", "property": "effective masses", "method": {"name": "r²SCAN without spin–orbit coupling or phonons, as the bare bands' conductivity masses, averaged over each edge's carriers at 300 K", "program": "The DFT code and BoltzTraP2 26.3.1"}, "notes": ["The distance to the next band is the least at one k-point, among the states within 0.1 eV of the edge.", "The remaining notes are on the crystal's structure and ground state.", "The gap in r²SCAN is typically 20 to 30% too narrow, by our tests."], "caution": "Some of these results are doubtful; see the notes after them.", "structure": {"cell": {"a": 10.788}, "sites": [["Y", "12d", 0.25, 0.5, 0], ["Sb", "8c", 0.2424, 0.2424, 0.2424], ["Sb", "12e", 0.2825, 0, 0], ["O", "24g", 0.0999, 0.0999, 0.3968], ["O", "24g", 0.1394, 0.1394, 0.6606]], "relaxed_in": "r²SCAN", "starting_structure": "a calculated one from the Materials Project"}, "values": {"electron_mass_mₑ": 3.2, "electron_density_of_states_mass_mₑ": 10, "effective_density_of_conduction_states_at_300_K_per_cm3": 8.2e+20, "conduction_bottom_at": "N", "distance_to_the_next_conduction_band_eV": 0.0, "hole_mass_mₑ": 6.8, "hole_density_of_states_mass_mₑ": 9.9, "effective_density_of_valence_states_at_300_K_per_cm3": 7.8e+20, "valence_top_at": "P", "distance_to_the_next_valence_band_eV": 0.0}, "ground_state": {"method": "r²SCAN", "program": "dft", "energy_above_hull_meV_per_atom": 0, "magnetic_order": "none"}, "notes_on_the_results": {"on_the_method": {"known_error": "We have no test on bands as narrow as its electrons' and holes', whose masses depend strongly on the functional, and whose real carriers often hop as small polarons."}}, "run_times": {"this_property": ["r²SCAN single point with band energies, 6 runs (40 atoms, 3×3×3 k-mesh): from 15 s (bands at 10 k-points) to 5.3 min (bands at 320 k-points) on 16 vCPUs, summing to 13 min.", "r²SCAN single point with band energies (40 atoms, 3×3×3 k-mesh, bands at 1 k-point): 25 s on 4 vCPUs (AMD EPYC).", "BoltzTraP2, band interpolation and Boltzmann transport (40 atoms, 10 bands, 198 irreducible k-points): 6 s on 4 vCPUs (AMD EPYC).", "Together these used 3.6 vCPU-hours."]}}